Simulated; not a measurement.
{"formula": "MnAu14In", "space_group": "Amm2", "property": "relaxed structure and formation energy", "method": {"name": "r²SCAN", "program": "dft", "known_error": "On magnetic metals in our tests, it missed measured formation enthalpies by 0.08 eV per atom and volumes by 2% on average. Its competing phases and elements may have used any of our builds. Put on one zero, their energies agreed within 0.13 meV per atom in nine of ten, but about one magnetic run in fifty ended in another state."}, "notes": ["DFT took every step of the relaxation. No distortion of lower symmetry was looked for, except any that an order of spins or orbitals brings, so the crystal may be unstable against one.", "The values with spin–orbit coupling rest on a further run, with no atom moved and the spins started along c. All the others leave it out.", "The hull is built from a list of measured and predicted phases of these elements, in the same method. Most of those were relaxed by a learned potential and then loosely by DFT, which in a few left the potential's cell as it was.", "In our tests the cohesive energies of 22 transition metals missed by 0.4 eV per atom on average, and a compound carries its elements' errors in proportion.", "The states at the Fermi level are averaged over about 0.1 eV.", "A label such as Au1 counts that element's sites, in the structure's order.", "The formation energy is relative to antiferromagnetic δ-Mn (lower in r²SCAN than its usual form), fcc Au and tetragonal In.", "Our list of phases has no other structure of this formula, so none was compared.", "r²SCAN can give a metal moments that are too large, or that the real one lacks, and can choose the wrong order."], "caution": "Some of these results are doubtful; see the notes after them.", "structure": {"cell": {"a": 9.353, "b": 6.259, "c": 9.675}, "sites": [["Mn", "2a", 0, 0, 0], ["Au", "2b", 0.5, 0, 0.1429], ["Au", "2b", 0.5, 0, 0.6389], ["Au", "4c", 0.2463, 0, 0.8206], ["Au", "4c", 0.2527, 0, 0.3256], ["Au", "4d", 0, 0.2448, 0.2529], ["Au", "4e", 0.5, 0.2458, 0.8918], ["Au", "8f", 0.2454, 0.2415, 0.0712], ["In", "2a", 0, 0, 0.507]], "relaxed_in": "r²SCAN", "before_relaxation": {"source": "a calculated one from the Alexandria database", "space_group": "Amm2", "cell": {"a": 9.488, "b": 6.012, "c": 10.177}, "sites": [["Mn", "2a", 0, 0, 0], ["Au", "2b", 0.5, 0, 0.1616], ["Au", "2b", 0.5, 0, 0.6614], ["Au", "4c", 0.2467, 0, 0.8323], ["Au", "4c", 0.2526, 0, 0.3318], ["Au", "4d", 0, 0.248, 0.2517], ["Au", "4e", 0.5, 0.2489, 0.9129], ["Au", "8f", 0.2455, 0.2451, 0.0799], ["In", "2a", 0, 0, 0.5026]]}}, "values": {"formation_energy_eV_per_atom": -0.063, "energy_above_hull_meV_per_atom": 35, "cohesive_energy_eV_per_atom": 3.41, "band_gap_eV": 0.0, "states_at_fermi_level_per_eV_per_atom": 0.3, "unenhanced_sommerfeld_coefficient_mJ_per_K2_per_mol_of_atoms": 0.7, "density_g_per_cm3": 17.16, "volume_Å3_per_atom": 17.7, "magnetic_order": "antiferromagnetic", "kind_of_order_is_decided_in_this_method": true, "net_moment_μB_per_formula_unit": 0.0, "formation_energy_with_spin_orbit_eV_per_atom": -0.064, "band_gap_with_spin_orbit_eV": 0.0, "states_at_fermi_level_with_spin_orbit_per_eV_per_atom": 0.3, "dimensions_of_bonding": 3, "is_polar": true, "nearest_neighbours_Å": {"Mn–Au": 2.83, "Au–Au": 2.86, "Au–In": 2.87}, "neighbours": {"Mn": "10 Au (4 at 2.83, 4 at 2.88 and 2 at 2.89 Å) and 2 In at 3.13 Å [anticuboctahedron]", "Au1, Au2 and Au6": "12 Au at 2.87 to 3.18 Å [anticuboctahedron]", "Au3": "11 Au at 2.86 to 3.13 Å and 1 Mn at 2.88 Å [cuboctahedron]", "Au4": "11 Au at 2.88 to 3.13 Å and 1 In at 2.94 Å [cuboctahedron]", "Au5": "2 In at 2.87 and 2.90 Å, 2 Mn at 2.88 and 2.89 Å and 8 Au at 2.88 to 3.19 Å [anticuboctahedron]", "Au7": "1 Mn at 2.83 Å, 10 Au at 2.86 to 3.24 Å and 1 In at 2.88 Å [cuboctahedron]", "In": "10 Au at 2.87 to 2.94 Å and 2 Mn at 3.13 Å [anticuboctahedron]"}, "lowest_mixture_of_other_formulas": [{"formula": "Au5In", "space_group": "R32", "share_of_atoms": 0.375, "formation_energy_eV_per_atom": -0.095, "structure_is_from": "Alexandria"}, {"formula": "MnAu4", "space_group": "I4/m", "share_of_atoms": 0.312, "formation_energy_eV_per_atom": -0.199, "structure_is_from": "the Materials Project"}, {"formula": "Au", "share_of_atoms": 0.312}], "energy_above_that_mixture_meV_per_atom": 35, "lower_form_from_a_second_start": {"space_group": "P4/mmm", "cell": {"a": 5.854, "c": 8.229}, "sites": [["Mn", "1a", 0, 0, 0], ["Au", "1b", 0, 0, 0.5], ["Au", "1d", 0.5, 0.5, 0.5], ["Au", "2e", 0, 0.5, 0.5], ["Au", "2f", 0, 0.5, 0], ["Au", "8r", 0.2468, 0.2468, 0.2474], ["In", "1c", 0.5, 0.5, 0]]}}, "notes_on_the_results": {"notes": ["Started from a learned potential's guess instead, DFT relaxes the crystal into another form, with space group P4/mmm and 17.62 Å³ per atom, which is 24 meV per atom lower, and which the energy above the hull doesn't count. That form is antiferromagnetic, with moments of up to 4.39 μB within atomic spheres.", "Neighbours in that form: Mn has 12 Au (8 at 2.88 and 4 at 2.93 Å) [cuboctahedron]. Au1, Au2 and Au3 have 12 Au at 2.91 to 2.95 Å [cuboctahedron]. Au4 has 8 Au at 2.90 Å, 2 Mn at 2.93 Å and 2 In at 2.93 Å [cuboctahedron]. Au5 has 1 Mn at 2.88 Å, 10 Au at 2.89 to 2.96 Å and 1 In at 2.92 Å [cuboctahedron]. In has 12 Au (8 at 2.92 and 4 at 2.93 Å) [cuboctahedron].", "The other values and the later notes are of the crystal, and not of that form."]}, "run_times": {"relaxation_and_ground_state": ["The learned potential PET-OMat, first guess at the structure, which DFT may not use (16 atoms): 11 s on 4 vCPUs (AMD EPYC).", "r²SCAN single point, 2 runs (16 atoms, 32 k-points, spin-polarised): 70 to 71 s each on 4 vCPUs (Intel Xeon).", "r²SCAN single point, 19 runs (spin-polarised): from 30 s (16 atoms, 150 k-points, light settings) to 4.0 min (32 atoms, 300 k-points) on 16 vCPUs (Intel Xeon), summing to 26 min.", "r²SCAN relaxation, 10 runs (spin-polarised): from 34 s (16 atoms, 48 k-points, 4 steps) to 4.0 min (32 atoms, 245 k-points, 5 steps) on 16 vCPUs (Intel Xeon), summing to 25 min.", "r²SCAN relaxation (32 atoms, 64 k-points, spin-polarised, 7 steps): 53 min on 32 vCPUs (Intel Xeon).", "r²SCAN single point, 2 runs (32 atoms, 300 k-points, spin-polarised): 20 to 25 min each on 32 vCPUs (Intel Xeon).", "r²SCAN single point with band energies (32 atoms, 300 k-points, bands at 77 k-points, spin-polarised): 5.3 min on 16 vCPUs (Intel Xeon).", "r²SCAN single point with density of states (32 atoms, 45 k-points, 360-point k-mesh for the density of states, spin-polarised): 3.1 min on 16 vCPUs (Intel Xeon).", "r²SCAN+SOC single point with density of states (32 atoms, 45 k-points, 360-point k-mesh for the density of states): 10 min on 16 vCPUs (Intel Xeon).", "Together these used 71 vCPU-hours."]}}